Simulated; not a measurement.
{"formula": "Sr2MgGa3Ge4", "space_group": "P-4m2", "property": "orbital make-up of the electronic states", "method": {"name": "r²SCAN, with Löwdin's projections of the states", "program": "our DFT code", "known_error": "In our tests on 61 crystals, our DFT code and VASP agreed within 0.05 eV on a centre and 1 point on a share nine times in ten, but another choice of orbitals often changes a share by 10 to 60% of itself, and typically moves a centre by 0.1 eV, or by 0.3 for an early metal's d and 0.7 for a metal's p."}, "notes": ["Our DFT code projects the states on free atoms' orbitals, made orthogonal by Löwdin's method, and our own script averages over energy, so counts and shares are approximate.", "A shell's centre is the mean energy of the middle 80% of its filled states, over all its element's atoms, and its marks are the means around their 10% and 90% points. Its count includes its share of the bonds, so a formally empty shell has one too.", "Energies are from the Fermi level, and states are counted down to −17 eV. A shell may have gaps between its marks, so its centre is a mean and needn't be a level. Weight in a distant band can pull a mark far out, and the centre too.", "Densities of states are of both spins, and are converged to about 5%, except beside narrow peaks and in dips. Those at the Fermi level are averaged over about 0.1 eV, so beside a steep edge they take in its tail.", "The rest of the states lies in shells that aren't named, such as most elements' outer s, or in no orbital, as between the atoms. Most metals' empty p shells aren't projected on, so their neighbours' counts and shares take in part of that weight.", "The empty d shell of Sr is projected on for the shares, and not for the counts.", "The d shell of Sr is wide enough to take in part of the neighbours' states, so its weight at the Fermi level can be too high."], "values": {"filled_shells": {"Ga 4s": {"electrons_per_atom": 1.2, "centre_eV": -6.97, "lower_mark_eV": -10.8, "upper_mark_eV": -2.1}, "Ga 4p": {"electrons_per_atom": 2.2, "centre_eV": -4.36, "lower_mark_eV": -9.7, "upper_mark_eV": -1.2}, "Ge 4s": {"electrons_per_atom": 1.5, "centre_eV": -8.57, "lower_mark_eV": -11.0, "upper_mark_eV": -3.0}, "Ge 4p": {"electrons_per_atom": 3.2, "centre_eV": -3.13, "lower_mark_eV": -7.1, "upper_mark_eV": -0.9}}, "states_at_the_fermi_level_per_eV_per_atom": 0.26, "mean_states_per_eV_per_atom_in_ranges_from_the_fermi_level": {"−1.5 to 0 eV": 0.29, "−0.3 to 0 eV": 0.27, "0 to 0.3 eV": 0.28, "0 to 1.5 eV": 0.37}, "shares_at_the_fermi_level_percent": {"Ge 4p": 34, "Ga 4p": 22, "Sr 4d": 12, "Ga 4s": 12, "Ge 4s": 9, "the rest": 10}, "states_at_the_fermi_level_per_eV_per_atom_of_its_element": {"Sr 4d": 0.16, "Ga 4s": 0.1, "Ga 4p": 0.19, "Ge 4s": 0.06, "Ge 4p": 0.22}}, "structure": {"cell": {"a": 4.669, "c": 10.203}, "sites": [["Sr", "2g", 0, 0.5, 0.2619], ["Mg", "1a", 0, 0, 0], ["Ga", "1b", 0.5, 0.5, 0], ["Ga", "2g", 0, 0.5, 0.6168], ["Ge", "1c", 0.5, 0.5, 0.5], ["Ge", "1d", 0, 0, 0.5], ["Ge", "2g", 0, 0.5, 0.8648]], "relaxed_in": "r²SCAN", "starting_structure": "a calculated one from the Alexandria database"}, "ground_state": {"method": "r²SCAN", "program": "our DFT code", "energy_above_hull_meV_per_atom": 78, "magnetic_order": "none"}, "notes_on_the_results": {"notes": ["Within 1.5 eV of the Fermi level the density of states, per eV and atom and averaged over about 0.1 eV, is highest (0.56) at the upper end of that range. Within 1.5 eV of the Fermi level it is lowest (0.18) at −0.55 eV."]}, "run_times": {"this_property": ["Our DFT code, r²SCAN single point with density of states, 2 runs (10 atoms, 256 k-points, 1,372-point k-mesh for the density of states): 32 to 41 s each on 16 vCPUs (AMD EPYC).", "Of these, the runs added for the analysis of the shells (methods run: r²SCAN) used 8.5 vCPU-minutes.", "Of these, the runs added for the analysis of the Fermi level (methods run: r²SCAN) used 11 vCPU-minutes.", "A calculation may also rest on runs that weren't added for it."]}}